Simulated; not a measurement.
{"formula": "MgHgS2", "space_group": "R3m", "property": "band gap under pressure", "method": {"name": "r²SCAN, from cells of slightly less and more volume with the shape and atoms relaxed, at 0 K", "program": "dft", "known_error": "In our tests of r²SCAN on nine mostly stiff crystals without moments, the gap's dE/d ln V was on average 1.0 eV from the measured one and its dE/dP 7 meV per GPa, though a soft crystal's error per GPa can be many times that."}, "notes": ["The slopes leave out spin–orbit coupling, which can change them."], "caution": "The crystal's structure or ground state is in some doubt; see the notes after the results.", "values": {"gap_slope_with_pressure_meV_per_GPa": 38.9, "gap_slope_with_log_volume_eV": -2.29, "least_direct_gap_slope_with_log_volume_eV": -2.29, "hydrostatic_bulk_modulus_GPa": 58.8}, "structure": {"cell": {"a": 4.107, "c": 19.958}, "sites": [["Mg", "3a", 0, 0, 0], ["Hg", "3a", 0, 0, 0.4967], ["S", "3a", 0, 0, 0.3685], ["S", "3a", 0, 0, 0.8772]], "relaxed_in": "r²SCAN", "starting_structure": "a calculated one from the Alexandria database"}, "ground_state": {"method": "r²SCAN", "program": "dft", "energy_above_hull_meV_per_atom": 40, "band_gap_eV": 1.13, "band_gap_with_spin_orbit_eV": 1.1, "magnetic_order": "none"}, "notes_on_the_results": {"notes": ["With 2% less and more volume (steps of 0.02 in ln V), and the shape and atoms relaxed, the pressure changes by +1.23 and −1.12 GPa, which is a bulk modulus of 58.8 GPa. Each 1% of volume changes a by 0.33% and c by 0.35%.", "The r²SCAN gap changes by +46 meV when squeezed and by −46 meV when stretched, so dE/d ln V is −2.29 eV and dE/dP is 38.9 meV per GPa.", "The gap stays direct, so the least direct gap has nearly the same slope.", "The remaining notes are on the crystal's structure and ground state.", "Another structure of this formula, one from Alexandria in space group Pna2_1, lies 5 meV per atom below the crystal.", "Without spin–orbit coupling, a narrow gap in r²SCAN of a compound of Sb, Te, Hg or Tl can be too wide as well as too narrow."]}, "run_times": {"this_property": ["r²SCAN relaxation in a fixed cell, 5 runs (4 atoms, 500 k-points): from 8 s (1 step) to 13 s (4 steps) on 4 vCPUs (AMD EPYC), summing to 54 s.", "r²SCAN single point with band energies, 3 runs (4 atoms, 108 k-points, bands at 39 k-points): 5 to 6 s each on 4 vCPUs (AMD EPYC), summing to 16 s.", "Together these used 4.7 vCPU-minutes."]}}